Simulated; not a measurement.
{"property": "core-level binding energies and their shifts (XPS)", "surface": "bare anatase TiO₂(101)", "species": "EtOH (ethanol), adsorbed whole. Its O is bonded to 1 Ti of the surface.", "structure_from": "r²SCAN+rVV10 in our DFT code relaxed it, after a search with a learned potential. It's the lowest structure found in which the adsorbate stays whole, and its reactions, which may lead lower, weren't searched for. In that functional it lies at -1.23 eV from the clean slab and the free adsorbate.", "series": ["Core levels after adsorption of water and the alcohols, ROH, on bare anatase TiO₂(101), changing the group R", "Core levels after adsorption of ethyl compounds, EtX, on bare anatase TiO₂(101), changing the head group X", "Core levels after adsorption of EtOH on bare oxides, changing the oxide", "Core levels after adsorption of EtOH on bare TiO₂ and SrTiO₃, changing the form and face"], "slab": "The slab was cut from the bulk crystal, with 4 corrugated layers, of which the lowest is held. Its back is bare and relaxed. Here its cell has 97 O, 48 Ti, 2 C and 6 H in all, on 1.16 nm², which makes 0.86 of the added species per nm².", "definition": "A binding energy is the energy that takes one electron out of that atom's core shell, with the other electrons relaxed and the nuclei held, as in the main line of an X-ray photoelectron spectrum (XPS). It counts from the clean face's vacuum level, with the substrate's own lines held where they are on the clean face, as spectra are aligned in practice. A measured spectrum counts from the sample's Fermi level, and so lies several eV lower, so it's the distances between the lines here, the substrate's included, that compare with one. A shift is this line less the other, so that a positive one is a higher binding energy. Its initial-state part is the change in the depth of the shell's Kohn–Sham level without a hole, and its final-state part is the rest, which is negative where the hole is better screened. Satellites, multiplets and vibrations are left out.", "method": "Plane-wave PAW DFT in VASP 6.6.1, in r²SCAN, HSE06 and PBEsol, all on that one structure, with a cutoff of 450 eV, real-space projectors, Gaussian smearing of 0.05 eV, the Γ point, and the Coulomb kernel cut off across the vacuum. The PAW files are O, Ti_sv, C and H. Each energy is the difference of two self-consistent total energies, with and without the hole (ΔSCF). The hole is spherical and has no spin, and the rest of the core is frozen. The runs have no spin. The electron leaves the slab. Our own classical correction turns the thin slab, with a hole in every cell, into a thick solid with one hole. It treats the hole as a charge in a layered dielectric (after Komsa and Pasquarello, Phys. Rev. Lett. 110, 095505, 2013), whose permittivity is the slab's own answer to a field in r²SCAN. With a hole the bands' fillings are held, with few or no empty bands, so VASP's warnings of too few bands and of their order are expected. The energy is minimised until a step gains under 3 meV, or for at most 16 steps (twice, if those still gain over 30), in PBEsol from the ground state's orbitals, and then in each other functional from the last one's. That aims at the state which grows out of the ground state, though where the hole pulls an empty level down, electrons can drift into it. Charges are Bader's, from critic2, and count the hole's own. They're only a rough guide to a shift, since a hole makes its atom's basin swell, and the border between two atoms of one element moves easily. So a species' gain of Bader electrons overstates what the hole draws from the slab, most of all where its atom is bonded to the surface. A bond here is a distance within about 0.4 Å of the sum of two covalent radii.", "scale": "The calculation gives only differences, so each functional is made to match one measured line of each element, which no shift depends on: O 1s at 539.9 eV in H2O gas (as given by Ozaki et al., 2016); C 1s at 290.84 eV in CH4 gas (as given by Wang and Chong, 2025); Ti 2p3/2 at 453.8 eV from the Fermi level in titanium (as given by the X-Ray Data Booklet), with HSE06 made to match r²SCAN on TiCl4 gas instead. ", "known_errors": "Our lab check was on OH, water and small molecules on oxides, half of them on TiO₂. r²SCAN missed 14 measured shifts between two lines of one element in one sample by 0.30 eV on average, or 11% of their mean size (HSE06 by 0.31 eV and PBEsol by 0.29 eV), and by 1.1 at most, and had the right sign in 14 of the 14 of 0.2 eV or more. It missed 4 distances between lines of unlike elements by 0.34 eV on average, or 0.16% (HSE06 by 0.26 eV and PBEsol by 0.53 eV), and by 0.5 at most. That met our own marks. A transition metal's own line in a compound is less sure: r²SCAN missed 6 measured shifts of Ti, Cr, Fe and Co between gases by 0.45 eV on average, or 18% (HSE06 by 0.30 eV). The scale of Ti is set in a metallic crystal, and carries over to other materials less well. On such scales r²SCAN's binding energies of gases were off from measurements by -0.1 to +0.1 eV for Sn, -1.2 to -0.3 eV for Ti, -1.1 to -0.3 eV for Cr, +0.3 to +0.4 eV for Fe and +0.2 to +0.9 eV for Co (at most 0.3%), and no other element was tested. A distance between such a line and another element's has that error too, and shifts between like compounds should be surer. On the molecules by which we chose the PAW files, r²SCAN's shifts differed on average from those of all-electron PySCF, whose whole core relaxes, by 0.03 eV for O (2%; 8 molecules; 0.05 eV in the final-state part alone), 0.05 eV for C (1%; 10 molecules; 0.03 eV in the final-state part alone) and 0.09 eV for Ti (3%; 3 molecules; 0.10 eV in the final-state part alone). In tests on a few insulators and semiconductors, a line moved by 0.03 eV on average and 0.16 at most with the holes twice as far apart, at the same coverage (21 holes, in PBEsol); by 0.03 eV on average and 0.10 at most with a thicker slab (9 holes, in PBEsol); by 0.01 eV on average and 0.08 at most with a finer k-mesh (15 holes, in PBEsol); by 0.03 eV on average and 0.13 at most with a cutoff of 600 eV and exact projectors (9 holes, in r²SCAN). Between our thin slabs of one compound, the distance of the substrate's own lines from each other varies by up to about 0.4 eV (0.7 in SrTiO₃). No shift of a surface species from a free molecule was checked against measurements, and such a one also has the error of the face's vacuum level. The lines are for this coverage, and include the field of the species in the other cells. In three PBEsol tests outside metals, a quarter of the coverage moved a line by 0.14 to 0.37 eV, or 14 to 27% of the species' change to the vacuum level. A line also depends on its structure: bonds 0.02 Å shorter moved one molecule's Hf 4f by 0.22 eV.", "substrate": {"about": "Its own lines are of a hole on one atom near the clean slab's middle, which is only 6 Å under its outermost atoms, moved by their initial-state shifts to the mean of that element's atoms there.", "binding_energy_eV": {"Ti 2p3/2": {"r²SCAN": 463.4, "HSE06": 463.7, "PBEsol": 462.98}, "O 1s": {"r²SCAN": 535.58, "HSE06": 535.64, "PBEsol": 535.67}}, "electronic_permittivity_in_the_slab's_middle_in_r²SCAN": 5.3, "change_of_the_vacuum_level_from_the_clean_face's_in_r²SCAN_eV": -0.66}, "lines": [{"line": "O 1s", "atom": "O1", "which_is": "O in EtOH, bonded to H and C, and to Ti of the surface", "atoms_like_it_with_itself": 1, "bond_lengths_ang": {"H": [0.97], "C": [1.45], "surface Ti": [2.21]}, "height_over_the_clean_face's_outermost_heavy_atom_ang": 1.2, "binding_energy_eV": {"r²SCAN": 538.86, "HSE06": 538.92, "PBEsol": 538.82}, "shifts": [{"from": "the substrate's own line", "eV": {"r²SCAN": 3.27, "HSE06": 3.28, "PBEsol": 3.15}, "initial-state_part_in_r²SCAN_eV": 1.24, "final-state_part_in_r²SCAN_eV": 2.03}, {"from": "free EtOH's O bonded to H and C", "eV": {"r²SCAN": 0.09, "HSE06": 0.16, "PBEsol": -0.02}, "initial-state_part_in_r²SCAN_eV": 2.03, "final-state_part_in_r²SCAN_eV": -1.94}], "in_r²SCAN": {"bader_charge_without_and_with_the_hole_e": [-1.21, -0.75], "species'_gain_of_bader_electrons_with_the_hole": 0.15, "correction_for_the_hole's_images_already_included_eV": 3.47}}, {"line": "C 1s", "atom": "C2", "which_is": "C in EtOH, bonded to 2 H, O and C", "atoms_like_it_with_itself": 1, "bond_lengths_ang": {"H": [1.09, 1.09], "O": [1.45], "C": [1.51]}, "height_over_the_clean_face's_outermost_heavy_atom_ang": 2.2, "binding_energy_eV": {"r²SCAN": 292.16, "HSE06": 292.26, "PBEsol": 292.08}, "shifts": [{"from": "free EtOH's C bonded to 2 H, O and C", "eV": {"r²SCAN": -0.18, "HSE06": -0.12, "PBEsol": -0.28}, "initial-state_part_in_r²SCAN_eV": 1.15, "final-state_part_in_r²SCAN_eV": -1.33}], "in_r²SCAN": {"bader_charge_without_and_with_the_hole_e": [0.48, -0.59], "species'_gain_of_bader_electrons_with_the_hole": 0.11, "correction_for_the_hole's_images_already_included_eV": 3.66}}, {"line": "C 1s", "atom": "C3", "which_is": "C in EtOH, bonded to 3 H and C", "atoms_like_it_with_itself": 1, "bond_lengths_ang": {"H": [1.09, 1.09, 1.09], "C": [1.51]}, "height_over_the_clean_face's_outermost_heavy_atom_ang": 2.6, "binding_energy_eV": {"r²SCAN": 290.41, "HSE06": 290.46, "PBEsol": 290.37}, "shifts": [{"from": "free EtOH's C bonded to 3 H and C", "eV": {"r²SCAN": -0.32, "HSE06": -0.28, "PBEsol": -0.4}, "initial-state_part_in_r²SCAN_eV": 0.85, "final-state_part_in_r²SCAN_eV": -1.17}], "in_r²SCAN": {"bader_charge_without_and_with_the_hole_e": [0.08, -1.1], "species'_gain_of_bader_electrons_with_the_hole": 0.08, "correction_for_the_hole's_images_already_included_eV": 3.75}}, {"line": "Ti 2p3/2", "atom": "Ti4", "which_is": "surface Ti bonded to 5 O, and to O of the species", "atoms_like_it_with_itself": 1, "bond_lengths_ang": {"O": [1.82, 1.86, 1.97, 1.98, 2.07], "species O": [2.21]}, "height_over_the_clean_face's_outermost_heavy_atom_ang": -0.7, "binding_energy_eV": {"r²SCAN": 463.44, "HSE06": 463.72, "PBEsol": 463.02}, "shifts": [{"from": "the substrate's own line", "eV": {"r²SCAN": 0.05, "HSE06": 0.03, "PBEsol": 0.04}, "initial-state_part_in_r²SCAN_eV": -0.14, "final-state_part_in_r²SCAN_eV": 0.19}], "in_r²SCAN": {"bader_charge_without_and_with_the_hole_e": [2.31, 2.1], "correction_for_the_hole's_images_already_included_eV": 3.07}}], "agreement_of_the_functionals": {"shifts_whose_sign_they_agree_on": 3, "shifts_whose_sign_they_disagree_on": 0, "other_shifts_within_0.1_eV_of_zero_in_one_or_more": 2, "their_mean_span": "0.12 eV, or 15% of the shifts' mean size"}, "clean_face's_top_atoms'_binding_energies_in_r²SCAN_eV": ["O bonded to 2 Ti, 0.0 Å deep: 535.58", "Ti bonded to 5 O, 0.9 Å deep: 463.26", "O bonded to 3 Ti, 0.6 Å deep: 535.92", "Ti bonded to 6 O, 1.4 Å deep: 463.46", "O bonded to 3 Ti, 1.4 Å deep: 535.66", "O bonded to 3 Ti, 2.4 Å deep: 536.18"], "structure": {"about": "In Å, with z along the outward normal. The atoms with lines are numbered, and the rest of the species and the slab's nearest atoms follow.", "cell_ang": [[11.325, 0.0, 0.0], [0.0, 10.247, 0.0], [0.0, 0.0, 27.0]], "atoms": ["O1 0.00 0.00 0.00", "C2 -1.06 -0.12 0.99", "C3 -1.49 1.26 1.41", "Ti4 -0.11 1.05 -1.94", "H -1.92 1.82 0.58", "H -0.65 1.83 1.81", "H -2.25 1.17 2.19", "H -0.65 -0.68 1.83", "H -1.88 -0.69 0.55", "H 0.40 -0.87 -0.14", "O -0.11 2.70 -1.17", "O -0.11 2.01 -3.53", "O 1.80 0.56 -1.92", "O -2.02 0.56 -1.89", "O -0.11 -0.87 -2.71", "O 1.71 -2.41 -1.25", "O -1.96 -2.44 -1.25", "O -3.88 2.66 -1.22", "Ti -0.11 3.82 -2.62", "Ti 1.77 -1.26 -2.71", "Ti -1.98 -1.26 -2.69", "Ti -3.89 1.06 -2.11"]}, "run_times": ["the ground state of a slab in VASP, in PBEsol and then r²SCAN and then HSE06, with its answer to a field (153 atoms): 5,271 s on 16 vCPUs (AMD EPYC).", "a core hole of a slab in VASP, in PBEsol and then r²SCAN and then HSE06, 4 runs (153 atoms): 1,897 to 3,215 s each on 16 vCPUs (AMD EPYC)."]}